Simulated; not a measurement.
{"formula": "Be2C", "space_group": "Fm-3m", "property": "lattice thermal conductivity", "of": {"temperature_K": 600}, "method": {"name": "the phonons' Boltzmann equation with three-phonon, four-phonon and isotope scattering, and wave-like tunnelling between branches, on forces from r²SCAN", "program": "The DFT code, phono3py 4.13 and FourPhonon 1.3, with our own scripts for the force constants", "known_error": "In our test of r²SCAN near 300 K on 44 crystals that are bonded in three dimensions, it lay typically 13% above single crystals' measured values and 50% above polycrystals', and one in ten was off by a factor of 2."}, "notes": ["The conductivity is a mean over directions, for the perfect lattice as it is at 0 K, whether or not that survives to this temperature.", "The force constants were fitted to the forces in 70 randomly displaced supercells, with Born charges found by perturbation theory with r²SCAN.", "The strongest bonds set the cubic forces' share, which says little of a loosely held atom.", "The carriers' medians are weighted by the heat that each mode carries, and that of the free path needn't be the product of the other two. These medians follow whichever modes still carry the heat, so more scattering can raise them.", "Branches are counted from the lowest at each wavevector.", "The phonons' mesh has 4,913 wavevectors, and a listed mode's share of the heat is that of all its equivalent wavevectors together. The modes nearest Γ also stand for the longer waves that the mesh misses, so their shares, and those of the lowest frequencies, depend on the mesh. The four-phonon rates are sampled at random, so the lifetime and share of a mode that is scattered mostly that way can be far off.", "Tunnelling between branches is in the conductivity, and is left out of the shares of the heat and of the medians.", "The grains' walls are taken to scatter every phonon.", "Wavevectors q are in the reciprocal axes of the conventional cell.", "The remaining notes are on the crystal's structure and ground state.", "The gap in r²SCAN is typically 20 to 30% too narrow, by our tests."], "structure": {"cell": {"a": 4.321}, "sites": [["Be", "8c", 0.25, 0.25, 0.25], ["C", "4a", 0, 0, 0]], "relaxed_in": "r²SCAN", "starting_structure": "a measured one from the Crystallography Open Database"}, "values": {"conductivity_W_per_m_K": 45, "isotopically_pure_conductivity_W_per_m_K": 45, "conductivity_in_100_nm_grains_W_per_m_K": 36, "frequency_below_which_heat_is_carried_in_100_nm_grains_cm-1": {"50%": 431, "90%": 668}, "percent_of_heat_by_the_lowest_three_branches_in_100_nm_grains": 75, "lattice_thermal_diffusivity_mm2_per_s": 8.8, "isochoric_heat_capacity_MJ_per_m3_K": 5.09, "heat_carriers": {"median_free_path_nm": 16, "median_speed_km_per_s": 7.9, "median_lifetime_ps": 1.9, "percent_of_heat_capacity_that_carries_half_the_heat": 3.9}, "frequency_below_which_heat_is_carried_cm-1": {"50%": 413, "90%": 648}, "percent_of_heat_by_frequency_cm-1": {"0 to 100": 4, "100 to 200": 12, "200 to 300": 12, "300 to 400": 19, "400 to 500": 22, "500 to 600": 14, "600 to 700": 12, "700 to 800": 5, "over 800": 1}, "percent_of_heat_by_branch": {"1": 13, "2": 31, "3": 35, "4": 10, "5": 3, "6": 2, "7 to 9": 6}, "modes_that_carry_the_most_heat": [{"branch": 3, "at": "q = (2/17, 0, 0)", "equivalent_wavevectors": 6, "frequency_cm-1": 141, "speed_km_per_s": 15, "lifetime_ps": 11, "percent_of_heat": 2.6}, {"branch": 2, "at": "q = (2/17, 2/17, 0)", "equivalent_wavevectors": 12, "frequency_cm-1": 140, "speed_km_per_s": 11, "lifetime_ps": 12, "percent_of_heat": 2.1}, {"branch": 3, "at": "q = (1/17, 1/17, 1/17)", "equivalent_wavevectors": 8, "frequency_cm-1": 109, "speed_km_per_s": 14, "lifetime_ps": 7.5, "percent_of_heat": 2.0}, {"branch": 2, "at": "q = (3/17, 3/17, 1/17)", "equivalent_wavevectors": 24, "frequency_cm-1": 210, "speed_km_per_s": 10, "lifetime_ps": 6.5, "percent_of_heat": 1.7}, {"branch": 3, "at": "q = (3/17, 1/17, 1/17)", "equivalent_wavevectors": 24, "frequency_cm-1": 222, "speed_km_per_s": 14, "lifetime_ps": 2.8, "percent_of_heat": 1.7}, {"branch": 1, "at": "q = (1/17, 1/17, 1/17)", "equivalent_wavevectors": 8, "frequency_cm-1": 81, "speed_km_per_s": 10, "lifetime_ps": 11, "percent_of_heat": 1.6}, {"branch": 2, "at": "q = (1/17, 1/17, 1/17)", "equivalent_wavevectors": 8, "frequency_cm-1": 81, "speed_km_per_s": 10, "lifetime_ps": 11, "percent_of_heat": 1.6}, {"branch": 3, "at": "q = (5/17, 3/17, 1/17)", "equivalent_wavevectors": 48, "frequency_cm-1": 369, "speed_km_per_s": 12, "lifetime_ps": 2.2, "percent_of_heat": 1.6}], "heat_capacity_weighted_anharmonic_linewidth_percent_of_frequency": 1.3, "cubic_forces_at_classical_thermal_displacements_percent_of_harmonic": 18, "four_phonon_percent_of_heat_carrying_phonons_scattering": 20, "tunnelling_percent_of_conductivity": 2}, "ground_state": {"method": "r²SCAN", "program": "dft", "energy_above_hull_meV_per_atom": 0, "magnetic_order": "none"}, "notes_on_the_results": {"notes": ["The conductivity would be 33% higher without four-phonon scattering, and 1% lower in the relaxation-time approximation.", "Our own correction for the longest sound waves, which phono3py's mesh samples poorly, gives 5% of the conductivity.", "By the fitted force constants, the lowest optical mode at Γ is 642 cm⁻¹, with 60% of its kinetic energy on C and 40% on Be; and the lowest mode of the waves that double the cell, at X, is 401 cm⁻¹, moving the atoms mostly across the wavevector, with 100% of its kinetic energy on Be.", "A separate calculation of its harmonic spectrum, by frozen waves, found no imaginary mode at its own wavevectors."]}, "run_times": {"this_property": ["Drawing of randomly displaced supercells: 1 s on 4 vCPUs (AMD EPYC).", "r²SCAN single point, 70 runs: from 3 s (21 atoms, 36 k-points) to 10 s (27 atoms, 3×3×3 k-mesh) on 4 vCPUs, summing to 6.5 min.", "r²SCAN single point, 4 runs (30 atoms): from 3 s to 6 s (both of those: 90 k-points) on 16 vCPUs (AMD EPYC), summing to 18 s.", "r²SCAN DFPT permittivity and Born charges with their ground state (3 atoms, 432 k-points, further k-points of its own for the field's response): 7 s on 4 vCPUs (AMD EPYC).", "phono3py and FourPhonon, phonon Boltzmann transport with three-phonon scattering and randomly sampled four-phonon processes, after a fit of force constants to given forces (3 atoms, 4,913 three-phonon q-points): 2.3 min on 16 vCPUs (AMD EPYC).", "Together these used 68 vCPU-minutes."]}}